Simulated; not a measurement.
{"formula": "Ca4RhAu2", "space_group": "R-3m", "property": "Mössbauer parameters", "of": {"nucleus": "197Au"}, "method": {"name": "r²SCAN", "program": "dft", "known_error": "Those of linear gold(I) were 11 to 38% too small, and those of square-planar gold(III) up to 1.9 mm/s off, most of all where the measured one is near zero."}, "notes": ["Spin–orbit coupling is left out, which can move the gradients at and beside Au. In our tests it moved some heavy elements' by next to nothing, and Bi's in Bi₂Se₃ by over half.", "The line was fitted to shifts from −1.47 to +2.45 mm/s, so one outside that range may be further off."], "structure": {"cell": {"a": 4.996, "c": 24.63}, "sites": [["Ca", "6c", 0, 0, 0.1219], ["Ca", "6c", 0, 0, 0.372], ["Rh", "3a", 0, 0, 0], ["Au", "6c", 0, 0, 0.2499]], "relaxed_in": "r²SCAN", "starting_structure": "a calculated one from the Alexandria database"}, "values": {"sites": {"Au": {"isomer_shift_mm_per_s": null, "quadrupole_splitting_mm_per_s": -0.56, "Vzz_1e21_V_per_m2": -5.31, "asymmetry": 0, "Vzz_axis": "along c (towards a neighbouring Ca)"}}}, "ground_state": {"method": "r²SCAN", "program": "dft", "energy_above_hull_meV_per_atom": 40, "magnetic_order": "none"}, "notes_on_the_results": {"notes": ["The parameters are for atoms at rest. Velocities are for the γ ray of 77.3 keV. The splitting has the sign of eQVzz, for the ground level's tabulated quadrupole moment Q of +547 mb (Stone, IAEA, INDC(NDS)-0833, 2021).", "At Au the isomer shift comes out as +7.19 mm/s.", "By Löwdin's projections in the DFT code, Au's d orbitals hold 9.68 electrons, and dxy + dx²−y² − (dxz + dyz)/2 − dz² is 0.00, with z along the axis of Vzz. These counts move charge from anions to cations, so they compare only between sites with like neighbours, and to about 0.03 electron. A positive imbalance makes Vzz more positive, but uneven p orbitals, which aren't counted, often outweigh it.", "The isomer shift is against a source in Pt, from the density at the nucleus by a straight line that is fitted to the measured shifts of 12 sites. It misses those by nearly a fifth of their range, so the shift isn't given as a value."]}, "run_times": {"this_property": ["r²SCAN single point with electric field gradients (7 atoms, 2,704 k-points): 2.4 min on 4 vCPUs (Intel Xeon).", "r²SCAN single point with electric field gradients on a coarser k-mesh as a check (7 atoms, 1,323 k-points): 40 s on 4 vCPUs (Intel Xeon).", "r²SCAN single point (7 atoms, 500 k-points): 20 s on 4 vCPUs (AMD EPYC).", "Together these used 14 vCPU-minutes."]}}